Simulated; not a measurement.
{"formula": "PdGeIrO6", "space_group": "P-31c", "property": "plasma frequency and Fermi velocity", "method": {"name": "r²SCAN", "program": "The DFT code and BoltzTraP2 26.3.1", "known_error": "In our tests on 28 metals, its plasma frequencies missed the measured ones by 13% in the median and were mostly too high, most of all in the magnets Fe and FeSn, at 1.7 and 2.6 times the measured."}, "notes": ["BoltzTraP2 interpolated the bands from 884 irreducible k-points. The sums over the Fermi surface are at 300 K, without spin–orbit coupling. The plasma frequency is Drude's, unscreened. All electrons are taken to have one mean free path λ, which isn't calculated. Correlations that make electrons heavier are left out.", "These are the figures of the magnetic order that is given, and can change much with that order.", "The remaining notes are on the crystal's structure and ground state.", "Without a U, r²SCAN can turn an insulating oxide or halide with moments into a metal.", "The magnetic orders were compared without spin–orbit coupling, which is strong on Ir, and can change which is lowest.", "r²SCAN can give a metal moments that are too large, or that the real one lacks, and can choose the wrong order."], "caution": "The crystal's structure or ground state is in some doubt; see the notes after the results.", "values": {"plasma_frequency_eV": 1.56, "rms_fermi_velocity_1e5_m_per_s": 1.82, "resistivity_times_mean_free_path_1e-16_ohm_m2": 40.5, "lowest_plasma_frequency_eV": 1.46, "highest_plasma_frequency_eV": 1.75, "resistivity_times_mean_free_path_along_best_axis_1e-16_ohm_m2": 33.4, "resistivity_times_mean_free_path_along_worst_axis_1e-16_ohm_m2": 45.4, "spin_polarisation_of_current_percent": -100}, "structure": {"cell": {"a": 4.998, "c": 8.612}, "sites": [["Pd", "2b", 0, 0, 0], ["Ge", "2c", "1/3", "2/3", 0.25], ["Ir", "2d", "2/3", "1/3", 0.25], ["O", "12i", 0.0095, 0.3587, 0.1296]], "relaxed_in": "r²SCAN", "starting_structure": "a calculated one from the Alexandria database"}, "ground_state": {"method": "r²SCAN", "program": "dft", "energy_above_hull_meV_per_atom": 114, "magnetic_order": "ferromagnetic"}, "notes_on_the_results": {"notes": ["The plasma frequency is 1.46 eV in the ab plane and 1.75 along c, with a root mean square of 1.56.", "The resistivity times λ is 45.4 × 10⁻¹⁶ Ω m² in the ab plane and 33.4 along c, with a harmonic mean of 40.5.", "The mean plasma frequency is 0.04 eV for the majority spin and 1.56 eV for the minority spin, which add in squares. In these sums the two spins have 0.00 and 0.29 states per eV and atom. With one relaxation time, the current's spin polarisation is 100%, in favour of the minority spin.", "The remaining notes are on the crystal's structure and ground state.", "The Pd and Ir ions lie on a symmetry axis and, by a rough count from the net moment, may have their d level partly filled, and no run started from a Jahn–Teller distortion that alternates from ion to ion. So r²SCAN could have missed a gap that needs such a distortion, or an order of the orbitals or charges.", "Spin–orbit coupling takes the ground state's density of states at the Fermi level from 0.29 to 0.36 per eV per atom."]}, "run_times": {"this_property": ["r²SCAN single point with band energies, 8 runs (18 atoms, 600 k-points, spin-polarised): from 21 s (bands at 72 k-points) to 2.8 min (bands at 320 k-points) on 16 vCPUs (Intel Xeon), summing to 7.4 min.", "BoltzTraP2, band interpolation and Boltzmann transport, 4 runs (18 atoms): from 6 s (12 bands, 72 irreducible k-points) to 10 s (14 bands, 140 irreducible k-points) on 4 vCPUs (AMD EPYC), summing to 33 s.", "Together these used 2.0 vCPU-hours."]}}